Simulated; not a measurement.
{"formula": "Ag2F", "space_group": "P-3m1", "property": "electric field gradients and quadrupole couplings", "method": {"name": "r²SCAN", "program": "dft", "known_error": "In our tests on 74 crystals, 83 quadrupole couplings of various elements lay typically 10% from the measured ones, and within 25% four times in five, though small ones can be far off."}, "notes": ["The gradients are for atoms at rest. Vzz is the tensor's principal value of largest size."], "caution": "Some of these results are doubtful; see the notes after them.", "structure": {"cell": {"a": 2.995, "c": 5.723}, "sites": [["Ag", "2d", "1/3", "2/3", 0.3068], ["F", "1a", 0, 0, 0]], "relaxed_in": "r²SCAN", "starting_structure": "a measured one from the Crystallography Open Database"}, "values": {"sites": {"Ag": {"Vzz_1e21_V_per_m2": -4.79, "asymmetry": 0.0, "Vzz_axis": "along c"}, "F": {"Vzz_1e21_V_per_m2": 5.54, "asymmetry": 0.0}}}, "ground_state": {"method": "r²SCAN", "program": "dft", "energy_above_hull_meV_per_atom": 0, "magnetic_order": "none"}, "notes_on_the_results": {"notes": ["By Löwdin's projections, Ag's d orbitals hold 9.88 electrons, and dxy + dx²−y² − (dxz + dyz)/2 − dz² is +0.01, with z along the axis of Vzz. These counts move charge from anions to cations, so they compare only between sites with like neighbours, and to about 0.03 electron. A positive imbalance makes Vzz more positive, but uneven p orbitals, which aren't counted, often outweigh it.", "At F, a coarser mesh of k-points may change the gradient by up to a quarter, or by 0.04 × 10²¹ V/m² where it is small."]}, "run_times": {"this_property": ["r²SCAN single point with electric field gradients (3 atoms, 27,380 k-points): 13 s on 16 vCPUs (Intel Xeon).", "r²SCAN single point with electric field gradients (3 atoms, 10,206 k-points): 8 s on 4 vCPUs (AMD EPYC).", "r²SCAN single point (3 atoms, 5,808 k-points): 9 s on 4 vCPUs (AMD EPYC).", "Together these used 4.6 vCPU-minutes."]}}